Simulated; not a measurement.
{"formula": "TmRu2Si2", "space_group": "I4/mmm", "property": "plasma frequency and Fermi velocity", "method": {"name": "r²SCAN", "program": "Our DFT code and BoltzTraP2 26.3.1", "known_error": "In our tests on 28 metals, its plasma frequencies missed the measured ones by 13% in the median and were mostly too high, most of all in the magnets Fe and FeSn, at 1.7 and 2.6 times the measured."}, "notes": ["BoltzTraP2 interpolated the bands from 264 irreducible k-points. The sums over the Fermi surface are at 300 K, without spin–orbit coupling. The plasma frequency is Drude's, unscreened. All electrons are taken to have one mean free path λ, which isn't calculated. Correlations that make electrons heavier are left out.", "The remaining notes are on the crystal's structure and ground state.", "Tm is calculated as trivalent, with its 4f electrons held in the core, so their moment and levels are left out. Its PAW file is pslibrary's, regenerated with an added f projector that was set by agreement with VASP."], "values": {"plasma_frequency_eV": 4.74, "rms_fermi_velocity_1e5_m_per_s": 5.81, "resistivity_times_mean_free_path_1e-16_ohm_m2": 13.2, "lowest_plasma_frequency_eV": 4.32, "highest_plasma_frequency_eV": 5.48, "resistivity_times_mean_free_path_along_best_axis_1e-16_ohm_m2": 9.91, "resistivity_times_mean_free_path_along_worst_axis_1e-16_ohm_m2": 15.7}, "structure": {"cell": {"a": 4.147, "c": 9.425}, "sites": [["Tm", "2a", 0, 0, 0], ["Ru", "4d", 0, 0.5, 0.25], ["Si", "4e", 0, 0, 0.3687]], "relaxed_in": "r²SCAN", "starting_structure": "a calculated one from the Materials Project"}, "ground_state": {"method": "r²SCAN", "program": "our DFT code", "energy_above_hull_meV_per_atom": 0, "magnetic_order_without_4f_moments": "none"}, "notes_on_the_results": {"notes": ["The plasma frequency is 4.32 eV in the ab plane and 5.48 along c, with a root mean square of 4.74. On their own k-mesh, these sums have 0.41 states per eV and atom at the Fermi level.", "The resistivity times λ is 15.7 × 10⁻¹⁶ Ω m² in the ab plane and 9.91 along c, with a harmonic mean of 13.2."]}, "run_times": {"this_property": ["Our DFT code, r²SCAN single point with band energies, 3 runs (5 atoms, 600 k-points): from 11 s (bands at 89 k-points) to 16 s (bands at 320 k-points) on 4 vCPUs (AMD EPYC), summing to 40 s.", "BoltzTraP2, band interpolation and Boltzmann transport, 2 runs (5 atoms, 5 bands): 10 s (89 irreducible k-points) and 12 s (264 irreducible k-points) on 4 vCPUs (AMD EPYC).", "Together these used 4.1 vCPU-minutes."]}}